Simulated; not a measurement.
{"formula": "Li3V2(HPO4)2(PO4)2", "space_group": "P1", "property": "band gap", "method": {"name": "HSE06, without phonons or spin–orbit coupling", "program": "dft", "known_error": "In our tests on seven magnetic oxides of Ti or V, HSE06's gap was 0.9 to 2.2 eV wider than the measured one."}, "notes": ["The least direct gap is taken within one spin.", "HSE06 can hold up moments and open a false gap in a compound that is really a metal, as many with one d electron or a mixed valence are.", "Coordinates of k are in the reciprocal axes of the conventional cell.", "The remaining notes are on the crystal's structure and ground state.", "r²SCAN+U can choose the wrong magnetic order, or give one to a crystal that really has none."], "caution": "The crystal's structure or ground state is in some doubt; see the notes after the results.", "structure": {"cell": {"a": 4.814, "b": 7.457, "c": 7.943, "alpha": 89.33, "beta": 89.4, "gamma": 75.53}, "sites": [["Li", "1a", 0, 0, 0], ["Li", "1a", 0.2163, 0.6866, 0.2598], ["Li", "1a", 0.5094, 0.4901, 0.7627], ["V", "1a", 0.1022, 0.8538, 0.6323], ["V", "1a", 0.6168, 0.3423, 0.1341], ["H", "1a", 0.0691, 0.3625, 0.6205], ["H", "1a", 0.584, 0.8589, 0.1453], ["P", "1a", 0.2477, 0.0837, 0.2904], ["P", "1a", 0.483, 0.1105, 0.783], ["P", "1a", 0.7372, 0.5879, 0.4788], ["P", "1a", 0.984, 0.6109, 0.9771], ["O", "1a", 0.0978, 0.6561, 0.8032], ["O", "1a", 0.1547, 0.0269, 0.4629], ["O", "1a", 0.2361, 0.5005, 0.0831], ["O", "1a", 0.2686, 0.9866, 0.805], ["O", "1a", 0.3578, 0.2877, 0.6895], ["O", "1a", 0.3765, 0.8964, 0.195], ["O", "1a", 0.4593, 0.2016, 0.3049], ["O", "1a", 0.4793, 0.6959, 0.5856], ["O", "1a", 0.6024, 0.1478, 0.9523], ["O", "1a", 0.6312, 0.5401, 0.3111], ["O", "1a", 0.7476, 0.9852, 0.684], ["O", "1a", 0.7647, 0.4943, 0.9554], ["O", "1a", 0.865, 0.7909, 0.0723], ["O", "1a", 0.8585, 0.4103, 0.5846], ["O", "1a", 0.9589, 0.7045, 0.4579], ["O", "1a", 0.9933, 0.1776, 0.18]], "relaxed_in": "r²SCAN+U (U = 1 eV on V)", "starting_structure": "a calculated one from the Materials Project"}, "values": {"band_gap_eV": 1.74, "gap_type": "indirect, but nearly direct", "valence_top_at": "zone-boundary point k = (0, 0.5, 0)", "conduction_bottom_at": "Γ", "least_direct_gap_eV": 1.76, "least_direct_gap_at": "zone-boundary point k = (0, 0.5, 0)", "sizes_of_the_largest_moments_within_atomic_spheres_μB": {"V": 1.54}}, "ground_state": {"method": "r²SCAN+U", "program": "dft", "energy_above_hull_meV_per_atom": 21, "band_gap_eV": 0.42, "magnetic_order": "ferromagnetic", "kind_of_order_is_decided_in_this_method": false}, "notes_on_the_results": {"notes": ["Both edges belong to the majority spin.", "The remaining notes are on the crystal's structure and ground state.", "The magnetic order is undecided, since the lowest states are too close to rank with confidence.", "The gap depends on the order: in r²SCAN+U and on the same k-points, another state, with opposed spins and no net moment, has a gap that is 0.15 eV wider."]}, "run_times": {"this_property": ["HSE06 single point with band energies (27 atoms, 32 k-points, bands at 8 k-points, spin-polarised): 8.1 min on 16 vCPUs (Intel Xeon)."]}}